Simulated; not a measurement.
{"formula": "La4Ni3O10", "space_group": "Cmce", "property": "pair of antisites", "of": {"defect": "La and Ni on each other's sites", "charge": 0}, "method": {"name": "r²SCAN+U (U = 2.4 eV on Ni) supercell, relaxed in a fixed cell", "program": "dft", "known_error": "It wasn't checked against measurement; in our tests larger cells changed it by up to 0.52 eV, and may change it by more where the two atoms aren't neighbours or leave their sites."}, "notes": ["Two nearby atoms of unlike elements, from among La and Ni, were exchanged in a ferromagnetic supercell of 136 atoms that repeats every 11.0 Å, and all atoms were relaxed in the fixed cell.", "An element's sites are numbered in the order in which the structure lists them.", "The remaining notes are on the crystal's structure and ground state.", "r²SCAN+U can choose the wrong magnetic order, or give one to a crystal that really has none."], "caution": "Some of these results are doubtful; see the notes after them.", "structure": {"cell": {"a": 5.423, "b": 27.914, "c": 5.519}, "sites": [["La", "8f", 0, 0.0678, 0.4983], ["La", "8f", 0, 0.1989, 0.4891], ["Ni", "4a", 0, 0, 0], ["Ni", "8f", 0, 0.1388, 0.9979], ["O", "8e", 0.25, 0.0101, 0.25], ["O", "8e", 0.25, 0.1323, 0.25], ["O", "8e", 0.25, 0.3533, 0.25], ["O", "8f", 0, 0.0675, 0.9359], ["O", "8f", 0, 0.2165, 0.0443]], "relaxed_in": "r²SCAN+U (U = 2.4 eV on Ni)", "starting_structure": "a measured one from the Crystallography Open Database"}, "values": {"energy_to_exchange_two_nearby_atoms_eV": 4.73}, "ground_state": {"method": "r²SCAN+U", "program": "dft", "energy_above_hull_meV_per_atom": 0, "magnetic_order": "ferromagnetic", "kind_of_order_is_decided_in_this_method": false}, "notes_on_the_results": {"notes": ["The cheapest pair is La2–Ni2 (3.27 Å), whose exchange takes 4.73 eV.", "The mean distance to the atoms that were nearest to each site goes from 2.52 to 2.28 Å with Ni on La2's site (6 O, which end at 2.04 to 3.06 Å) and from 1.96 to 2.27 Å with La on Ni2's site (5 O). Those atoms are each site's nearest before the swap, and needn't be so afterwards. The distances that shorten by 0.4 Å or more, to under 3.6 Å, are 1 La–O from 2.76 to 2.35 Å, 1 Ni–O from 2.46 to 2.04 Å, 1 Ni–O from 2.65 to 2.15 Å, 2 O–O from 3.54 to 3.09 Å, 1 O–O from 4.21 to 3.16 Å, 1 O–O from 3.89 to 3.22 Å and 8 more, which may include new bonds. In all, 2 O move by 0.9 to 1.1 Å.", "The exchanged atoms' moments: Ni −1.7 μB, against +1.4 on its own site. Each is counted in a sphere whose size follows the atom's shortest bond, so part of a change can come from that. It changes the crystal's net moment by −4.00 μB.", "With a U, electrons can settle in several states. Those beside the swap weren't fully searched, and no start moved an electron between atoms, so a lower state may have been missed.", "The swap is set against the supercell relaxed without it, which lies 0.07 eV under the undistorted crystal. A learned potential (PET-OMat) finds the crystal itself ready to distort, as DFT does, so DFT started from the undistorted crystal. Other minima weren't looked for, and one may be lower. Also relaxed: La1–Ni1 (3.31 Å), 0.01 eV higher; La2–Ni1 (6.23 Å), 0.22 eV higher; La1–Ni2 (3.36 Å), 0.27 eV higher; La2–Ni2 (3.19 Å), 0.42 eV higher; La1–Ni2 (3.40 Å), 0.46 eV higher; La2–Ni1 (6.17 Å), 0.61 eV higher; La1–Ni1 (3.34 Å), 0.75 eV higher; La1–Ni1 (3.35 Å), 0.83 eV higher. Part of that comparison is only on the relaxation's coarser k-points.", "The remaining notes are on the crystal's structure and ground state.", "The magnetic order is undecided, since the lowest states are too close to rank with confidence.", "The crystal comes out as a metal with its U, which suits insulators: a U favours moments, and an order of charges or orbitals that would open a gap can be missed."]}, "run_times": {"this_property": ["Choice of a supercell: 2 s on 16 vCPUs (AMD EPYC).", "The learned potential PET-OMat, relaxations of a supercell with an antisite pair (136 atoms, 9 defect positions): 99 s on 16 vCPUs (AMD EPYC).", "r²SCAN+U relaxation in a fixed cell, 18 runs (136 atoms, 12 k-points, spin-polarised): from 8.9 min (4 steps) to 34 min (14 steps) on 16 vCPUs (AMD EPYC), summing to 5.4 h.", "r²SCAN+U single point, 11 runs (spin-polarised): from 32 s (34 atoms, 48 k-points) to 8.3 min (136 atoms, 12 k-points) on 16 vCPUs (AMD EPYC), summing to 68 min.", "r²SCAN+U single point, 3 runs (136 atoms, 100 k-points, spin-polarised): 18 to 38 min each on 32 vCPUs, summing to 75 min.", "Together these used 144 vCPU-hours.", "Its runs, timed or not, include those on the perfect crystal."]}}